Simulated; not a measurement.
{"formula": "ZrSe2", "space_group": "P-3m1", "property": "an insulator's quasiparticle gap, as photoemission measures it", "method": {"name": "G₀W₀, starting from the crystal as relaxed in r²SCAN+rVV10", "program": "dft", "settings": {"start": "r²SCAN"}, "as_run": ["G₀W₀ from r²SCAN, by the DFT code, on the structure that r²SCAN+rVV10 relaxed in the DFT code, with the screening's full dependence on frequency and without spin–orbit coupling or phonons."], "by_quantity": ["band gap, least direct gap: G₀W₀ from r²SCAN"], "in_general": "One step of many-body perturbation theory corrects a starting functional's band edges for screened exchange and correlation. Excitons, phonons and spin–orbit coupling, which usually lower absorption edges, are left out. Started from r²SCAN it averaged 0.1 eV above 24 simple solids' measured gaps, and started from HSE06 0.3, scattering by 0.2. From r²SCAN, shallow filled d levels left gaps too narrow, by 1.4 eV in CuCl and 0.5 in ZnO, probably partly because our basis is incomplete. The DFT code calculates the quasiparticle levels. Our own scripts extrapolate them in plane waves and k-points, interpolate the corrections onto the crystal's denser bands, and for heavy atoms may estimate spin–orbit coupling from its effect in r²SCAN."}, "notes": ["G₀W₀ from r²SCAN, by the DFT code, on the structure that r²SCAN+rVV10 relaxed in the DFT code, with the screening's full dependence on frequency and without spin–orbit coupling or phonons."], "structure": {"cell": {"a": 3.788, "c": 6.183}, "sites": [["Zr", "1a", 0, 0, 0], ["Se", "2d", "1/3", "2/3", 0.2537]], "relaxed_in": "r²SCAN+rVV10", "starting_structure": "a calculated one from the Materials Project"}, "values": {"band_gap_by_G₀W₀_from_r²SCAN_in_eV": 1.21, "least_direct_gap_by_G₀W₀_from_r²SCAN_in_eV": 2.02, "excess_of_the_least_direct_gap_over_the_band_gap_by_G₀W₀_from_r²SCAN_in_eV": 0.8}, "notes_on_the_results": {"notes": ["Band gap by G₀W₀: 1.21 eV, indirect, from Γ to L. The least direct gap is 2.02 eV, at Γ.", "In r²SCAN without rVV10, G₀W₀'s two edge states lie 0.61 eV apart. With bare exact exchange in place of r²SCAN's exchange and correlation they would lie 6.7 eV apart, so screening takes back 5.4 eV. The quasiparticles' weights Z are 0.75 at the top and 0.75 at the bottom.", "Convergence: 240 k-points, with the screening and the empty bands cut off at 100 eV, give an unconverged 1.05 eV. Extrapolating the mesh, from 144 and 240 points, changes that by +0.05 eV. Extrapolating the basis, by runs with harder PAW files and cutoffs of up to 400 eV on a coarser mesh, and by a remainder that is fitted to higher cutoffs in small cells, changes it by +0.11 eV. The numerical error is about ±0.07 eV, mostly from the basis.", "Spin–orbit coupling narrows r²SCAN's gap by 0.13 eV, and with its effect on each edge G₀W₀ would give about 1.08 eV."], "on_the_method": {"caveats": ["The numerical error is about ±0.07 eV, mostly from the basis."], "uncertainty_of_the_calculation": {"band gap": "0.07 eV"}}}, "run_times": {"this_calculation": ["G₀W₀@r²SCAN quasiparticle energies with their ground state, 5 runs (3 atoms): from 3 s (2×2×2 k-mesh, 196 bands, 100 eV screening cutoff) to 3.5 min (2×2×2 k-mesh, 1,418 bands, 400 eV screening cutoff) on 4 vCPUs, summing to 7.8 min.", "G₀W₀@r²SCAN quasiparticle energies with their ground state (3 atoms, 240 k-points, 196 bands, 100 eV screening cutoff): 3.1 min on 16 vCPUs (AMD EPYC).", "r²SCAN+rVV10 single point with band energies (3 atoms, 320 k-points, bands at 45 k-points): 3 s on 4 vCPUs (AMD EPYC).", "r²SCAN single point, 2 runs (3 atoms): 1 s (144 k-points) and 2 s (576 k-points) on 4 vCPUs (AMD EPYC).", "r²SCAN single point with band energies, 3 runs (3 atoms, 320 k-points): from 2 s (bands at 33 k-points) to 4 s (bands at 12 k-points) on 4 vCPUs, summing to 9 s.", "r²SCAN+SOC single point with band energies (3 atoms, 240 k-points, with a search for the band edges over many further k-points): 21 s on 4 vCPUs (AMD EPYC).", "Together these used 83 vCPU-minutes."]}}